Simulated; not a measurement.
{"formula": "Ba2InSbSe5", "space_group": "Cmc2_1", "property": "the gap and the moments in a hybrid functional", "method": {"name": "a hybrid functional, starting from the crystal as relaxed in r²SCAN+rVV10", "program": "dft", "settings": {"hybrid": "PBE0"}, "run_in": "PBE0", "as_run": ["The DFT code calculated the crystal as relaxed in r²SCAN+rVV10, with no atom moved, in PBE0, which has 25% exact exchange at every range, with the rest of exchange and correlation from PBE."], "in_general": "Bands and any moments are made self-consistent in the hybrid from the ground state's magnetic order, with atoms held and without spin–orbit coupling. The less a crystal screens, the more exact exchange it needs. In our tests against 125 nonmagnetic solids' measured gaps, HSE06 was mostly nearer where PBE0 gave under 5 eV, which averaged 0.5 too wide. PBE0 was nearer above. Beyond 6.5 eV both fell short. The DFT code gives the levels and the moments, and our own scripts find the band edges among them."}, "notes": ["The DFT code calculated the crystal as relaxed in r²SCAN+rVV10, with no atom moved, in PBE0, which has 25% exact exchange at every range, with the rest of exchange and correlation from PBE."], "structure": {"cell": {"a": 4.304, "b": 19.022, "c": 13.157}, "sites": [["Ba", "4a", 0, 0.1134, 0], ["Ba", "4a", 0, 0.1297, 0.3788], ["In", "4a", 0, 0.4393, 0.2418], ["Sb", "4a", 0, 0.218, 0.6658], ["Se", "4a", 0, 0.0439, 0.6306], ["Se", "4a", 0, 0.2836, 0.0252], ["Se", "4a", 0, 0.3104, 0.3213], ["Se", "4a", 0, 0.3545, 0.687], ["Se", "4a", 0, 0.4963, 0.9121]], "relaxed_in": "r²SCAN+rVV10", "starting_structure": "a measured one from the Crystallography Open Database"}, "values": {"band_gap_by_PBE0_in_eV": 2.09}, "notes_on_the_results": {"notes": ["Band gap (PBE0): 2.09 eV, indirect, from a point near k = (0.27, 0.95, 0.01) to Γ. The least direct gap is 2.65 eV, at Γ. r²SCAN+rVV10's own gap is 1.12 eV, and its least direct gap is 1.62 eV. Here k is in the reciprocal axes of the conventional cell."]}, "run_times": {"this_calculation": ["PBE0 single point with band energies (18 atoms, 40 k-points, bands at 5 k-points): 97 s on 32 vCPUs (AMD EPYC)."]}}